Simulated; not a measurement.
{"formula": "LiSi2BO6", "space_group": "P2_1", "property": "band gap", "method": {"name": "HSE06, without phonons or spin–orbit coupling, but for the values that name the coupling", "program": "dft"}, "notes": ["Coordinates of k are in the reciprocal axes of the conventional cell."], "structure": {"cell": {"a": 5.013, "b": 13.117, "c": 13.343, "beta": 90.03}, "sites": [["Li", "2a", 0.0875, 0, 0.0269], ["Li", "2a", 0.1622, 0.2813, 0.2271], ["Li", "2a", 0.3509, 0.787, 0.2914], ["Li", "2a", 0.3976, 0.5128, 0.4612], ["Si", "2a", 0.0017, 0.0744, 0.7314], ["Si", "2a", 0.065, 0.485, 0.6666], ["Si", "2a", 0.1687, 0.7147, 0.9768], ["Si", "2a", 0.2379, 0.2194, 0.518], ["Si", "2a", 0.2696, 0.8072, 0.5825], ["Si", "2a", 0.3216, 0.3038, 0.9168], ["Si", "2a", 0.4237, 0.0725, 0.228], ["Si", "2a", 0.4926, 0.4846, 0.1675], ["B", "2a", 0.1017, 0.01, 0.5376], ["B", "2a", 0.1491, 0.2822, 0.7132], ["B", "2a", 0.3362, 0.779, 0.7885], ["B", "2a", 0.4138, 0.5097, 0.9617], ["O", "2a", 0.0255, 0.8722, 0.2967], ["O", "2a", 0.0381, 0.6968, 0.2755], ["O", "2a", 0.0693, 0.7455, 0.509], ["O", "2a", 0.0823, 0.495, 0.5461], ["O", "2a", 0.077, 0.5223, 0.3752], ["O", "2a", 0.1139, 0.224, 0.9658], ["O", "2a", 0.1399, 0.0667, 0.2856], ["O", "2a", 0.1376, 0.7695, 0.8682], ["O", "2a", 0.1739, 0.7911, 0.697], ["O", "2a", 0.194, 0.5292, 0.1833], ["O", "2a", 0.2228, 0.5943, 0.9644], ["O", "2a", 0.2405, 0.4186, 0.9505], ["O", "2a", 0.2805, 0.0976, 0.5238], ["O", "2a", 0.2886, 0.9253, 0.5499], ["O", "2a", 0.3064, 0.0471, 0.76], ["O", "2a", 0.323, 0.2711, 0.624], ["O", "2a", 0.3365, 0.2911, 0.7964], ["O", "2a", 0.3616, 0.5112, 0.7055], ["O", "2a", 0.3903, 0.0185, 0.1194], ["O", "2a", 0.3846, 0.7753, 0.0432], ["O", "2a", 0.4201, 0.0025, 0.9477], ["O", "2a", 0.4304, 0.2629, 0.4306], ["O", "2a", 0.48, 0.3657, 0.1983], ["O", "2a", 0.4816, 0.1921, 0.2162]], "relaxed_in": "r²SCAN", "starting_structure": "a measured one from the Crystallography Open Database"}, "values": {"band_gap_eV": 7.61, "gap_type": "direct", "valence_top_at": "Γ", "conduction_bottom_at": "Γ", "least_direct_gap_eV": 7.61, "band_gap_with_spin_orbit_eV": 7.61}, "ground_state": {"method": "r²SCAN", "program": "dft", "energy_above_hull_meV_per_atom": 1, "band_gap_eV": 6.4, "magnetic_order": "none"}, "notes_on_the_results": {"notes": ["The valence bands are as high at a point near k = (0.1, 0.06, −0.39), to within 0.01 eV.", "Spin–orbit coupling doesn't change the gap in r²SCAN on this structure, and so is taken not to change HSE06's."], "on_the_method": {"known_error": "In our tests on 19 crystals other than halides to which it gave over 6 eV, HSE06 missed the measured gap, mostly an edge of absorption, by 0.65 eV on average, and was usually too narrow."}}, "run_times": {"this_property": ["HSE06 single point with band energies (80 atoms, 6 k-points, bands at 7 k-points): 68 s on 32 vCPUs (AMD EPYC).", "r²SCAN+SOC single point with band energies (80 atoms, 12 k-points, with a search for the band edges over many further k-points): 8.8 min on 16 vCPUs (AMD EPYC).", "Together these used 3.0 vCPU-hours.", "Of these, the runs added for a study of the band edges with spin–orbit coupling (methods run: r²SCAN+SOC) used 2.4 vCPU-hours.", "A calculation may also rest on runs that weren't added for it."]}}